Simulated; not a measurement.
{"series": "A molecule breaks one of a surface atom's bonds (the etchant: HF; the proton's relay: H₂O; the surface: Si(111), with one H on each top Si atom; the site: 1; the bond: to *Si (a back bond); the atom's bonds to the solid: 3)", "what_changes": "the atom's end groups", "about": "These values are gathered from the members' own records, and the series may have further members that aren't given here. A pair of members is compared in the methods that have both. The methods disagree on it if two put it in opposite orders, each by more than any stated margin, and it's otherwise too close to tell if one is within that margin. Signs are counted likewise. A percentage is null where the mean size is within the margin. Agreement between methods doesn't show that they're right.", "quantities": [{"quantity": "the barrier from the lowest earlier minimum on the surface to the saddle, in eV", "methods_and_checks": [{"for": ["F"], "about": "Plane-wave PAW DFT on slabs in the DFT code, with no zero-point terms. A learned potential proposed the structures, r²SCAN+rVV10 converged them, and any other method is a single point on those. Where 17 saddles from the same search were set against experiments, mostly for small molecules on silicon and metals, r²SCAN+rVV10's energy from the gas was off by 0.38 eV on average (70% of their mean size), and too low in 16. Against seven measured activation energies of eliminations from silanes, halodisilanes and germanes in the gas, r²SCAN+rVV10 with zero-point terms was off by 0.18 eV on average (8%), and missed our mark on the changes between like reactions (0.28 eV off, or about 100% of their mean size). On those molecules ωB97M-V (7%) and CCSD(T) (5%) met our marks. The highest step of one atom's removal didn't predict the measured activation energies of eight whole etches of Si and SiO₂, and missed our mark. Three of those, all by halogens or their atoms, had a stage for which no path to a stable product was found, and the other five were off by 0.8 eV on average (about 80%). RPBE has no dispersion term, so can put a state that dispersion binds, as it does a large adsorbed molecule, far too high. The methods' agreement is therefore also counted without it."}, {"for": ["H"], "about": "Plane-wave PAW DFT on slabs in the DFT code, with no zero-point terms. A learned potential proposed the structures, r²SCAN+rVV10 converged them, and any other method is a single point on those. Where 17 saddles from the same search were set against experiments, mostly for small molecules on silicon and metals, r²SCAN+rVV10's energy from the gas was off by 0.38 eV on average (70% of their mean size), and too low in 16. Against seven measured activation energies of eliminations from silanes, halodisilanes and germanes in the gas, r²SCAN+rVV10 with zero-point terms was off by 0.18 eV on average (8%), and missed our mark on the changes between like reactions (0.28 eV off, or about 100% of their mean size). On those molecules ωB97M-V (7%) and CCSD(T) (5%) met our marks. The highest step of one atom's removal didn't predict the measured activation energies of eight whole etches of Si and SiO₂, and missed our mark. Three of those, all by halogens or their atoms, had a stage for which no path to a stable product was found, and the other five were off by 0.8 eV on average (about 80%). RPBE has no dispersion term, so can put a state that dispersion binds, as it does a large adsorbed molecule, far too high. The methods' agreement is therefore also counted without it. A value “on a cluster” is a hybrid's on the slab, corrected to the named method on a cluster that is cut from it, and so isn't independent of that hybrid's."}], "members": [{"member": "F", "note": "Its own record lists a doubt.", "r²SCAN+rVV10": 1.84, "HSE06-D3(BJ)": 2.16, "rev-vdW-DF2": 1.83, "RPBE": 2.28, "ωB97M-V": 2.18}, {"member": "H", "r²SCAN+rVV10": 2.01, "CCSD(T) on a cluster": 2.5, "HSE06-D3(BJ)": 2.28, "rev-vdW-DF2": 1.96, "RPBE": 2.34, "ωB97M-V": 2.35}], "agreement": {"margin": 0.03, "all methods but RPBE and CCSD(T) on a cluster": {"on_each_member's_sign": {"agree": 2, "disagree": 0}, "on_each_pair's_order": {"agree": 1, "disagree": 0}}, "all methods": {"on_each_member's_sign": {"agree": 2, "disagree": 0}, "on_each_pair's_order": {"agree": 1, "disagree": 0}}, "HSE06-D3(BJ) against r²SCAN+rVV10": {"on_each_member's_sign": {"agree": 2, "disagree": 0}, "on_each_pair's_order": {"agree": 1, "disagree": 0}, "mean_difference": 0.295, "mean_absolute_difference_as_percent_of_the_mean_size": 15.3, "mean_absolute_difference_in_changes_between_members_as_percent_of_their_mean_size": 29.4}, "rev-vdW-DF2 against r²SCAN+rVV10": {"on_each_member's_sign": {"agree": 2, "disagree": 0}, "on_each_pair's_order": {"agree": 1, "disagree": 0}, "mean_difference": -0.03, "mean_absolute_difference_as_percent_of_the_mean_size": 1.6, "mean_absolute_difference_in_changes_between_members_as_percent_of_their_mean_size": 23.5}, "ωB97M-V against r²SCAN+rVV10": {"on_each_member's_sign": {"agree": 2, "disagree": 0}, "on_each_pair's_order": {"agree": 1, "disagree": 0}, "mean_difference": 0.34, "mean_absolute_difference_as_percent_of_the_mean_size": 17.7, "mean_absolute_difference_in_changes_between_members_as_percent_of_their_mean_size": 0.0}, "RPBE against r²SCAN+rVV10": {"on_each_member's_sign": {"agree": 2, "disagree": 0}, "on_each_pair's_order": {"agree": 1, "disagree": 0}, "mean_difference": 0.385, "mean_absolute_difference_as_percent_of_the_mean_size": 20.0, "mean_absolute_difference_in_changes_between_members_as_percent_of_their_mean_size": 64.7}}}, {"quantity": "the largest rise on the whole way from the reactants to the products, any desorption included, in eV", "methods_and_checks": [{"for": ["F"], "about": "Plane-wave PAW DFT on slabs in the DFT code, with no zero-point terms. A learned potential proposed the structures, r²SCAN+rVV10 converged them, and any other method is a single point on those. Where 17 saddles from the same search were set against experiments, mostly for small molecules on silicon and metals, r²SCAN+rVV10's energy from the gas was off by 0.38 eV on average (70% of their mean size), and too low in 16. Against seven measured activation energies of eliminations from silanes, halodisilanes and germanes in the gas, r²SCAN+rVV10 with zero-point terms was off by 0.18 eV on average (8%), and missed our mark on the changes between like reactions (0.28 eV off, or about 100% of their mean size). On those molecules ωB97M-V (7%) and CCSD(T) (5%) met our marks. The highest step of one atom's removal didn't predict the measured activation energies of eight whole etches of Si and SiO₂, and missed our mark. Three of those, all by halogens or their atoms, had a stage for which no path to a stable product was found, and the other five were off by 0.8 eV on average (about 80%). RPBE has no dispersion term, so can put a state that dispersion binds, as it does a large adsorbed molecule, far too high. The methods' agreement is therefore also counted without it."}, {"for": ["H"], "about": "Plane-wave PAW DFT on slabs in the DFT code, with no zero-point terms. A learned potential proposed the structures, r²SCAN+rVV10 converged them, and any other method is a single point on those. Where 17 saddles from the same search were set against experiments, mostly for small molecules on silicon and metals, r²SCAN+rVV10's energy from the gas was off by 0.38 eV on average (70% of their mean size), and too low in 16. Against seven measured activation energies of eliminations from silanes, halodisilanes and germanes in the gas, r²SCAN+rVV10 with zero-point terms was off by 0.18 eV on average (8%), and missed our mark on the changes between like reactions (0.28 eV off, or about 100% of their mean size). On those molecules ωB97M-V (7%) and CCSD(T) (5%) met our marks. The highest step of one atom's removal didn't predict the measured activation energies of eight whole etches of Si and SiO₂, and missed our mark. Three of those, all by halogens or their atoms, had a stage for which no path to a stable product was found, and the other five were off by 0.8 eV on average (about 80%). RPBE has no dispersion term, so can put a state that dispersion binds, as it does a large adsorbed molecule, far too high. The methods' agreement is therefore also counted without it. A value “on a cluster” is a hybrid's on the slab, corrected to the named method on a cluster that is cut from it, and so isn't independent of that hybrid's."}], "members": [{"member": "F", "note": "Its own record lists a doubt.", "r²SCAN+rVV10": 1.84, "HSE06-D3(BJ)": 2.16, "rev-vdW-DF2": 1.83, "RPBE": 2.28, "ωB97M-V": 2.18}, {"member": "H", "r²SCAN+rVV10": 2.01, "CCSD(T) on a cluster": 2.5, "HSE06-D3(BJ)": 2.28, "rev-vdW-DF2": 1.96, "RPBE": 2.34, "ωB97M-V": 2.35}], "agreement": {"margin": 0.03, "all methods but RPBE and CCSD(T) on a cluster": {"on_each_member's_sign": {"agree": 2, "disagree": 0}, "on_each_pair's_order": {"agree": 1, "disagree": 0}}, "all methods": {"on_each_member's_sign": {"agree": 2, "disagree": 0}, "on_each_pair's_order": {"agree": 1, "disagree": 0}}, "HSE06-D3(BJ) against r²SCAN+rVV10": {"on_each_member's_sign": {"agree": 2, "disagree": 0}, "on_each_pair's_order": {"agree": 1, "disagree": 0}, "mean_difference": 0.295, "mean_absolute_difference_as_percent_of_the_mean_size": 15.3, "mean_absolute_difference_in_changes_between_members_as_percent_of_their_mean_size": 29.4}, "rev-vdW-DF2 against r²SCAN+rVV10": {"on_each_member's_sign": {"agree": 2, "disagree": 0}, "on_each_pair's_order": {"agree": 1, "disagree": 0}, "mean_difference": -0.03, "mean_absolute_difference_as_percent_of_the_mean_size": 1.6, "mean_absolute_difference_in_changes_between_members_as_percent_of_their_mean_size": 23.5}, "ωB97M-V against r²SCAN+rVV10": {"on_each_member's_sign": {"agree": 2, "disagree": 0}, "on_each_pair's_order": {"agree": 1, "disagree": 0}, "mean_difference": 0.34, "mean_absolute_difference_as_percent_of_the_mean_size": 17.7, "mean_absolute_difference_in_changes_between_members_as_percent_of_their_mean_size": 0.0}, "RPBE against r²SCAN+rVV10": {"on_each_member's_sign": {"agree": 2, "disagree": 0}, "on_each_pair's_order": {"agree": 1, "disagree": 0}, "mean_difference": 0.385, "mean_absolute_difference_as_percent_of_the_mean_size": 20.0, "mean_absolute_difference_in_changes_between_members_as_percent_of_their_mean_size": 64.7}}}, {"quantity": "the saddle's energy from the gas, in eV", "methods_and_checks": [{"for": ["F"], "about": "Plane-wave PAW DFT on slabs in the DFT code, with no zero-point terms. A learned potential proposed the structures, r²SCAN+rVV10 converged them, and any other method is a single point on those. Where 17 saddles from the same search were set against experiments, mostly for small molecules on silicon and metals, r²SCAN+rVV10's energy from the gas was off by 0.38 eV on average (70% of their mean size), and too low in 16. Against seven measured activation energies of eliminations from silanes, halodisilanes and germanes in the gas, r²SCAN+rVV10 with zero-point terms was off by 0.18 eV on average (8%), and missed our mark on the changes between like reactions (0.28 eV off, or about 100% of their mean size). On those molecules ωB97M-V (7%) and CCSD(T) (5%) met our marks. The highest step of one atom's removal didn't predict the measured activation energies of eight whole etches of Si and SiO₂, and missed our mark. Three of those, all by halogens or their atoms, had a stage for which no path to a stable product was found, and the other five were off by 0.8 eV on average (about 80%). RPBE has no dispersion term, so can put a state that dispersion binds, as it does a large adsorbed molecule, far too high. The methods' agreement is therefore also counted without it."}, {"for": ["H"], "about": "Plane-wave PAW DFT on slabs in the DFT code, with no zero-point terms. A learned potential proposed the structures, r²SCAN+rVV10 converged them, and any other method is a single point on those. Where 17 saddles from the same search were set against experiments, mostly for small molecules on silicon and metals, r²SCAN+rVV10's energy from the gas was off by 0.38 eV on average (70% of their mean size), and too low in 16. Against seven measured activation energies of eliminations from silanes, halodisilanes and germanes in the gas, r²SCAN+rVV10 with zero-point terms was off by 0.18 eV on average (8%), and missed our mark on the changes between like reactions (0.28 eV off, or about 100% of their mean size). On those molecules ωB97M-V (7%) and CCSD(T) (5%) met our marks. The highest step of one atom's removal didn't predict the measured activation energies of eight whole etches of Si and SiO₂, and missed our mark. Three of those, all by halogens or their atoms, had a stage for which no path to a stable product was found, and the other five were off by 0.8 eV on average (about 80%). RPBE has no dispersion term, so can put a state that dispersion binds, as it does a large adsorbed molecule, far too high. The methods' agreement is therefore also counted without it. A value “on a cluster” is a hybrid's on the slab, corrected to the named method on a cluster that is cut from it, and so isn't independent of that hybrid's."}], "members": [{"member": "F", "note": "Its own record lists a doubt.", "r²SCAN+rVV10": 1.02, "HSE06-D3(BJ)": 1.4, "rev-vdW-DF2": 1.07, "RPBE": 1.93, "ωB97M-V": 1.42}, {"member": "H", "r²SCAN+rVV10": 1.33, "CCSD(T) on a cluster": 1.93, "HSE06-D3(BJ)": 1.65, "rev-vdW-DF2": 1.34, "RPBE": 2.15, "ωB97M-V": 1.72}], "agreement": {"margin": 0.03, "all methods but RPBE and CCSD(T) on a cluster": {"on_each_member's_sign": {"agree": 2, "disagree": 0}, "on_each_pair's_order": {"agree": 1, "disagree": 0}}, "all methods": {"on_each_member's_sign": {"agree": 2, "disagree": 0}, "on_each_pair's_order": {"agree": 1, "disagree": 0}}, "HSE06-D3(BJ) against r²SCAN+rVV10": {"on_each_member's_sign": {"agree": 2, "disagree": 0}, "on_each_pair's_order": {"agree": 1, "disagree": 0}, "mean_difference": 0.35, "mean_absolute_difference_as_percent_of_the_mean_size": 29.8, "mean_absolute_difference_in_changes_between_members_as_percent_of_their_mean_size": 19.4}, "rev-vdW-DF2 against r²SCAN+rVV10": {"on_each_member's_sign": {"agree": 2, "disagree": 0}, "on_each_pair's_order": {"agree": 1, "disagree": 0}, "mean_difference": 0.03, "mean_absolute_difference_as_percent_of_the_mean_size": 2.6, "mean_absolute_difference_in_changes_between_members_as_percent_of_their_mean_size": 12.9}, "ωB97M-V against r²SCAN+rVV10": {"on_each_member's_sign": {"agree": 2, "disagree": 0}, "on_each_pair's_order": {"agree": 1, "disagree": 0}, "mean_difference": 0.395, "mean_absolute_difference_as_percent_of_the_mean_size": 33.6, "mean_absolute_difference_in_changes_between_members_as_percent_of_their_mean_size": 3.2}, "RPBE against r²SCAN+rVV10": {"on_each_member's_sign": {"agree": 2, "disagree": 0}, "on_each_pair's_order": {"agree": 1, "disagree": 0}, "mean_difference": 0.865, "mean_absolute_difference_as_percent_of_the_mean_size": 73.6, "mean_absolute_difference_in_changes_between_members_as_percent_of_their_mean_size": 29.0}}}, {"quantity": "the adsorption energy, in eV", "methods_and_checks": [{"for": ["F"], "about": "Plane-wave PAW DFT on slabs in the DFT code, with no zero-point terms. A learned potential proposed the structures, r²SCAN+rVV10 converged them, and any other method is a single point on those. Where 17 saddles from the same search were set against experiments, mostly for small molecules on silicon and metals, r²SCAN+rVV10's energy from the gas was off by 0.38 eV on average (70% of their mean size), and too low in 16. Against seven measured activation energies of eliminations from silanes, halodisilanes and germanes in the gas, r²SCAN+rVV10 with zero-point terms was off by 0.18 eV on average (8%), and missed our mark on the changes between like reactions (0.28 eV off, or about 100% of their mean size). On those molecules ωB97M-V (7%) and CCSD(T) (5%) met our marks. The highest step of one atom's removal didn't predict the measured activation energies of eight whole etches of Si and SiO₂, and missed our mark. Three of those, all by halogens or their atoms, had a stage for which no path to a stable product was found, and the other five were off by 0.8 eV on average (about 80%). RPBE has no dispersion term, so can put a state that dispersion binds, as it does a large adsorbed molecule, far too high. The methods' agreement is therefore also counted without it."}, {"for": ["H"], "about": "Plane-wave PAW DFT on slabs in the DFT code, with no zero-point terms. A learned potential proposed the structures, r²SCAN+rVV10 converged them, and any other method is a single point on those. Where 17 saddles from the same search were set against experiments, mostly for small molecules on silicon and metals, r²SCAN+rVV10's energy from the gas was off by 0.38 eV on average (70% of their mean size), and too low in 16. Against seven measured activation energies of eliminations from silanes, halodisilanes and germanes in the gas, r²SCAN+rVV10 with zero-point terms was off by 0.18 eV on average (8%), and missed our mark on the changes between like reactions (0.28 eV off, or about 100% of their mean size). On those molecules ωB97M-V (7%) and CCSD(T) (5%) met our marks. The highest step of one atom's removal didn't predict the measured activation energies of eight whole etches of Si and SiO₂, and missed our mark. Three of those, all by halogens or their atoms, had a stage for which no path to a stable product was found, and the other five were off by 0.8 eV on average (about 80%). RPBE has no dispersion term, so can put a state that dispersion binds, as it does a large adsorbed molecule, far too high. The methods' agreement is therefore also counted without it. A value “on a cluster” is a hybrid's on the slab, corrected to the named method on a cluster that is cut from it, and so isn't independent of that hybrid's."}], "members": [{"member": "F", "note": "Its own record lists a doubt.", "r²SCAN+rVV10": -0.81, "HSE06-D3(BJ)": -0.76, "rev-vdW-DF2": -0.76, "RPBE": -0.35, "ωB97M-V": -0.76}, {"member": "H", "r²SCAN+rVV10": -0.68, "CCSD(T) on a cluster": -0.57, "HSE06-D3(BJ)": -0.63, "rev-vdW-DF2": -0.62, "RPBE": -0.19, "ωB97M-V": -0.63}], "agreement": {"margin": 0.03, "all methods but RPBE and CCSD(T) on a cluster": {"on_each_member's_sign": {"agree": 2, "disagree": 0}, "on_each_pair's_order": {"agree": 1, "disagree": 0}}, "all methods": {"on_each_member's_sign": {"agree": 2, "disagree": 0}, "on_each_pair's_order": {"agree": 1, "disagree": 0}}, "HSE06-D3(BJ) against r²SCAN+rVV10": {"on_each_member's_sign": {"agree": 2, "disagree": 0}, "on_each_pair's_order": {"agree": 1, "disagree": 0}, "mean_difference": 0.05, "mean_absolute_difference_as_percent_of_the_mean_size": 6.7, "mean_absolute_difference_in_changes_between_members_as_percent_of_their_mean_size": 0.0}, "rev-vdW-DF2 against r²SCAN+rVV10": {"on_each_member's_sign": {"agree": 2, "disagree": 0}, "on_each_pair's_order": {"agree": 1, "disagree": 0}, "mean_difference": 0.055, "mean_absolute_difference_as_percent_of_the_mean_size": 7.4, "mean_absolute_difference_in_changes_between_members_as_percent_of_their_mean_size": 7.7}, "ωB97M-V against r²SCAN+rVV10": {"on_each_member's_sign": {"agree": 2, "disagree": 0}, "on_each_pair's_order": {"agree": 1, "disagree": 0}, "mean_difference": 0.05, "mean_absolute_difference_as_percent_of_the_mean_size": 6.7, "mean_absolute_difference_in_changes_between_members_as_percent_of_their_mean_size": 0.0}, "RPBE against r²SCAN+rVV10": {"on_each_member's_sign": {"agree": 2, "disagree": 0}, "on_each_pair's_order": {"agree": 1, "disagree": 0}, "mean_difference": 0.475, "mean_absolute_difference_as_percent_of_the_mean_size": 63.8, "mean_absolute_difference_in_changes_between_members_as_percent_of_their_mean_size": 23.1}}}, {"quantity": "the reaction energy, in eV", "methods_and_checks": [{"for": ["F"], "about": "Plane-wave PAW DFT on slabs in the DFT code, with no zero-point terms. A learned potential proposed the structures, r²SCAN+rVV10 converged them, and any other method is a single point on those. Where 17 saddles from the same search were set against experiments, mostly for small molecules on silicon and metals, r²SCAN+rVV10's energy from the gas was off by 0.38 eV on average (70% of their mean size), and too low in 16. Against seven measured activation energies of eliminations from silanes, halodisilanes and germanes in the gas, r²SCAN+rVV10 with zero-point terms was off by 0.18 eV on average (8%), and missed our mark on the changes between like reactions (0.28 eV off, or about 100% of their mean size). On those molecules ωB97M-V (7%) and CCSD(T) (5%) met our marks. The highest step of one atom's removal didn't predict the measured activation energies of eight whole etches of Si and SiO₂, and missed our mark. Three of those, all by halogens or their atoms, had a stage for which no path to a stable product was found, and the other five were off by 0.8 eV on average (about 80%). RPBE has no dispersion term, so can put a state that dispersion binds, as it does a large adsorbed molecule, far too high. The methods' agreement is therefore also counted without it."}, {"for": ["H"], "about": "Plane-wave PAW DFT on slabs in the DFT code, with no zero-point terms. A learned potential proposed the structures, r²SCAN+rVV10 converged them, and any other method is a single point on those. Where 17 saddles from the same search were set against experiments, mostly for small molecules on silicon and metals, r²SCAN+rVV10's energy from the gas was off by 0.38 eV on average (70% of their mean size), and too low in 16. Against seven measured activation energies of eliminations from silanes, halodisilanes and germanes in the gas, r²SCAN+rVV10 with zero-point terms was off by 0.18 eV on average (8%), and missed our mark on the changes between like reactions (0.28 eV off, or about 100% of their mean size). On those molecules ωB97M-V (7%) and CCSD(T) (5%) met our marks. The highest step of one atom's removal didn't predict the measured activation energies of eight whole etches of Si and SiO₂, and missed our mark. Three of those, all by halogens or their atoms, had a stage for which no path to a stable product was found, and the other five were off by 0.8 eV on average (about 80%). RPBE has no dispersion term, so can put a state that dispersion binds, as it does a large adsorbed molecule, far too high. The methods' agreement is therefore also counted without it. A value “on a cluster” is a hybrid's on the slab, corrected to the named method on a cluster that is cut from it, and so isn't independent of that hybrid's."}], "members": [{"member": "F", "note": "Its own record lists a doubt.", "r²SCAN+rVV10": -0.63, "HSE06-D3(BJ)": -0.41, "rev-vdW-DF2": -0.49, "RPBE": -0.03, "ωB97M-V": -0.65}, {"member": "H", "note": "It's to the lowest product found. The path's own is -0.32 eV in r²SCAN+rVV10. ", "r²SCAN+rVV10": -0.43, "CCSD(T) on a cluster": -0.31, "HSE06-D3(BJ)": -0.24, "rev-vdW-DF2": -0.35, "RPBE": 0.07, "ωB97M-V": -0.45}], "agreement": {"margin": 0.03, "all methods but RPBE and CCSD(T) on a cluster": {"on_each_member's_sign": {"agree": 2, "disagree": 0}, "on_each_pair's_order": {"agree": 1, "disagree": 0}}, "all methods": {"on_each_member's_sign": {"agree": 0, "disagree": 1, "too_close_to_tell": 1}, "on_each_pair's_order": {"agree": 1, "disagree": 0}}, "HSE06-D3(BJ) against r²SCAN+rVV10": {"on_each_member's_sign": {"agree": 2, "disagree": 0}, "on_each_pair's_order": {"agree": 1, "disagree": 0}, "mean_difference": 0.205, "mean_absolute_difference_as_percent_of_the_mean_size": 38.7, "mean_absolute_difference_in_changes_between_members_as_percent_of_their_mean_size": 15.0}, "rev-vdW-DF2 against r²SCAN+rVV10": {"on_each_member's_sign": {"agree": 2, "disagree": 0}, "on_each_pair's_order": {"agree": 1, "disagree": 0}, "mean_difference": 0.11, "mean_absolute_difference_as_percent_of_the_mean_size": 20.8, "mean_absolute_difference_in_changes_between_members_as_percent_of_their_mean_size": 30.0}, "ωB97M-V against r²SCAN+rVV10": {"on_each_member's_sign": {"agree": 2, "disagree": 0}, "on_each_pair's_order": {"agree": 1, "disagree": 0}, "mean_difference": -0.02, "mean_absolute_difference_as_percent_of_the_mean_size": 3.8, "mean_absolute_difference_in_changes_between_members_as_percent_of_their_mean_size": 0.0}, "RPBE against r²SCAN+rVV10": {"on_each_member's_sign": {"agree": 0, "disagree": 1, "too_close_to_tell": 1}, "on_each_pair's_order": {"agree": 1, "disagree": 0}, "mean_difference": 0.55, "mean_absolute_difference_as_percent_of_the_mean_size": 103.8, "mean_absolute_difference_in_changes_between_members_as_percent_of_their_mean_size": 50.0}}}]}